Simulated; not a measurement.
{"formula": "YN", "space_group": "Fm-3m", "property": "the gap in a hybrid made for molecules, with unscreened exchange at long range", "method": {"name": "a long-range corrected hybrid, starting from the crystal as relaxed in r²SCAN", "program": "dft", "settings": {"hybrid": "LC-wPBE"}, "run_in": "LC-ωPBE", "as_run": ["The DFT code calculated the crystal as relaxed in r²SCAN, with no atom moved, in LC-ωPBE, which has no exact exchange at short range and 100% at long range, on PBE."], "in_general": "CAM-B3LYP (Yanai et al., 2004) and LC-ωPBE (Vydrov and Scuseria, 2006) lack a crystal's screening. Spin–orbit coupling and zero-point motion are left out. Allowing for those, in our tests CAM-B3LYP's gaps were 1 to 3 eV too wide in semiconductors and main-group oxides, and LC-ωPBE's 4 to 5, reaching 5 and 7 with partly filled d shells. CAM-B3LYP was within about 1 eV in alkali halides and alkaline-earth fluorides. The DFT code gives the levels and the moments. Our own scripts find the band edges, taking levels between the k-mesh's points from a like hybrid of shorter range."}, "notes": ["The DFT code calculated the crystal as relaxed in r²SCAN, with no atom moved, in LC-ωPBE, which has no exact exchange at short range and 100% at long range, on PBE."], "structure": {"cell": {"a": 4.896}, "sites": [["Y", "4a", 0, 0, 0], ["N", "4b", 0.5, 0.5, 0.5]], "relaxed_in": "r²SCAN", "starting_structure": "a measured one from the Crystallography Open Database"}, "values": {"band_gap_by_LC-ωPBE_in_eV": 5.75}, "notes_on_the_results": {"notes": ["Band gap (LC-ωPBE): 5.75 eV, indirect, from Γ to X. The least direct gap is 6.38 eV, at X. r²SCAN's own gap is 0.58 eV, and its least direct gap is 0.98 eV."]}, "run_times": {"this_calculation": ["LC-ωPBE single point (2 atoms, 8×8×8 k-mesh): 7 s on 16 vCPUs (AMD EPYC)."]}}